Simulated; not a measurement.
{"formula": "Ti2Pd3Cu3", "space_group": "R32", "property": "electric field gradients and quadrupole couplings", "method": {"name": "r²SCAN", "program": "our DFT code", "known_error": "In our tests on 74 crystals, 83 quadrupole couplings of various elements lay typically 10% from the measured ones, and within 25% four times in five, though small ones can be far off."}, "notes": ["The gradients are for atoms at rest. Vzz is the tensor's principal value of largest size. A coupling is the size of eQVzz/h, for the isotope's tabulated quadrupole moment Q (Stone, IAEA, INDC(NDS)-0833, 2021).", "The gradient at Pd is what is left of large parts that cancel. In our repeats of gradients over 0.3 × 10²¹ V/m² that passed our other checks, our DFT code's and VASP's sizes differed by over a quarter at 3 of 36 sites of Pd and 12 of 55 of Pt."], "caution": "Some of these results are doubtful; see the notes after them.", "values": {"sites": {"Ti": {"Vzz_1e21_V_per_m2": 1.27, "asymmetry": 0.0, "isotope": "49Ti", "quadrupole_coupling_size_MHz": 7.58, "highest_NQR_line_MHz": 1.62}, "Pd": {"Vzz_1e21_V_per_m2": -3.87, "asymmetry": 0.76, "isotope": "105Pd", "quadrupole_coupling_size_MHz": 61.8, "highest_NQR_line_MHz": 17.0}, "Cu": {"Vzz_1e21_V_per_m2": -4.05, "asymmetry": 0.24, "Vzz_axis": "towards a neighbouring Pd", "isotope": "63Cu", "quadrupole_coupling_size_MHz": 21.5, "highest_NQR_line_MHz": 10.9}}}, "structure": {"cell": {"a": 6.885, "c": 8.159}, "sites": [["Ti", "6c", 0, 0, 0.2558], ["Pd", "9d", 0.7405, 0, 0], ["Cu", "9e", 0.2673, 0, 0.5]], "relaxed_in": "r²SCAN", "starting_structure": "a calculated one from the Alexandria database"}, "ground_state": {"method": "r²SCAN", "program": "our DFT code", "energy_above_hull_meV_per_atom": 47, "magnetic_order": "none"}, "notes_on_the_results": {"notes": ["By Löwdin's projections, Cu's d orbitals hold 9.70 electrons, and dxy + dx²−y² − (dxz + dyz)/2 − dz² is +0.01, with z along the axis of Vzz. These counts move charge from anions to cations, so they compare only between sites with like neighbours, and to about 0.03 electron. A positive imbalance makes Vzz more positive, but uneven p orbitals, which aren't counted, often outweigh it.", "At Ti and Pd, a coarser mesh of k-points may change the gradient by up to a quarter, or by 0.04 × 10²¹ V/m² where it is small."]}, "run_times": {"this_property": ["Our DFT code, r²SCAN single point with electric field gradients, 2 runs (8 atoms): 18 s (2,048 k-points) and 32 s (3,456 k-points) on 16 vCPUs (AMD EPYC).", "Our DFT code, r²SCAN single point (8 atoms, 864 k-points): 39 s on 4 vCPUs (AMD EPYC).", "Together these used 16 vCPU-minutes."]}}